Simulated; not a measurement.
{"step": "CH3N(CH2)CH2CHN(C)CH3* → CH3N(C)CHCH2N(CH2)CH2* + H*", "face": "CoAl(110)", "about": "Part of a network of reactions for the thermal atomic layer deposition of CoAl on itself. The slab was cut from the crystal at rev-vdW-DF2's lattice (a = 2.839 Å), and is 6.2 Å thick, with its lowest 50% of atoms held and Al and Co outermost. It's the face that NiAl and RhAl have lowest in rev-vdW-DF2, and its surface energy is 5% above that of CoAl's own lowest, (210), at the middle of the film's range of chemical potentials. In rev-vdW-DF2's tests of this slab with Cl, CO and an adatom, a finer k-mesh than the energies' moved an energy of adsorption by up to 0.02 eV (0.8%), a wider cell (where the site was the same) by 0.006 eV (0.3%), and more held layers by 0.04 eV (1.9%), where the percentages are of those energies' mean size. The clean slab has no moment in rev-vdW-DF2, but r²SCAN+rVV10 has a magnetic state that is 41 meV an atom lower, which isn't used.", "method": "Plane-wave PAW DFT in our DFT code. rev-vdW-DF2 made the structures and vibrations, from starts that learned potentials proposed, and r²SCAN+rVV10, optB88-vdW and RPBE are single points on those structures. optB88-vdW is close kin to rev-vdW-DF2, so their agreement shows little, and RPBE has no dispersion, so it binds large fragments too weakly. A star marks what is adsorbed. Each fragment is alone in its cell on a clean face, where a film that grows is crowded and rough. Energies are electronic, with no zero-point energy unless they say so. The slab is Al32Co32, with its lowest 32 atoms held, in a cell of 0.91 nm² by 25 Å, with a dipole correction. Its k-mesh is 2×2 shifted for structures and 3×3 shifted for energies, which are extrapolated from a Gaussian smearing of 0.2 eV. Each energy had a search for lower electronic states. rev-vdW-DF2's also tested for a magnet, and the other methods have spin only where it found one. Wavenumbers are with the slab held still, so by the reduced mass the stretch of a bond to one of its atoms is too low, by up to about half where that atom is much the lighter. Reactants and products are each at their lowest found, and apart, from runs that aren't among those timed here. Atoms count as bonded within 1.22 times the sum of their covalent radii plus 0.1 Å, and hollows of different stacking aren't told apart.", "search": "The learned potential PET-MAD began 18 scans and 40 guesses with the bonds half made, and refined the lowest, which it also tried at 24 other places. Another learned potential climbed from 32 copies of the lowest tops. DFT tried 2 of the lowest paths, and a lower one may exist. Moves between sites and conformers are taken to be faster than the step. One calculator jumped between all these structures, which is the likely cause of any warning on its trajectory's energy.", "known_errors": ["Against 15 barriers of small molecules on Ru, Rh, Ir and NiAl, derived from measurements (three are those of functionals that match molecular beams, one of them RPBE), the mean absolute error was 0.41 eV (46% of the mean size) in rev-vdW-DF2, 0.50 (55%) in r²SCAN+rVV10, 0.35 (39%) in optB88-vdW and 0.16 (18%) in RPBE. On average rev-vdW-DF2 put the 7 from the gas 0.56 eV (77%) too low, the 5 splittings on the surface 0.29 eV (31%) too low and the 3 recombinations 0.28 eV (22%) too high. In rev-vdW-DF2, 29 differences between them of over 0.2 eV (0.87 on average) were 58% off, and 86% had the right sign. So rev-vdW-DF2 missed our pass mark (0.2 eV and 25%, with differences under 50% off and 85% right in sign). RPBE met it. Trends between faces are barely tested. No measured case had a halogen, a precursor or a large ligand, or was on Mo or a silicide.", "A random 162 steps were searched again on PET-MAD alone, about three times as hard and from another seed. In rev-vdW-DF2 its top was over 0.1 eV lower (about 14% of a typical barrier) in 24, and that much higher in 11. Only 10 of the lower ones were converged saddles that lead to the products, and those were at most 0.5 eV lower.", "As a test of the program alone, VASP made r²SCAN+rVV10 single points on the same structures for 1099 steps of smaller fragments without spin. Its barriers differed from our DFT code's by a mean 0.004 eV (0.6% of their mean size), and by at most 0.03."], "outcome": "The top is a saddle that was converged on DFT's forces, with a negative curvature along its mode. DFT relaxations from its two sides gave the structures before and after it. Those could stop at 0.05 eV/Å, so either may be a shelf and no true minimum.", "top_above_the_reactants_eV": {"rev-vdW-DF2": 0.65, "r²SCAN+rVV10": 0.52, "optB88-vdW": 0.76, "RPBE": 0.87, "range": "0.35 eV, 50% of their mean size (0.24 eV without RPBE)"}, "reaction_energy_eV": {"rev-vdW-DF2": -0.25, "r²SCAN+rVV10": -0.38, "optB88-vdW": -0.15, "RPBE": -0.01, "range": "0.37 eV, 187% of their mean size (0.23 eV without RPBE)", "signs": "too near zero to tell"}, "rates": {"about": "By transition-state theory, at kT/h over the highest in free energy of the top and the two sides, with no tunnelling, diffusion or count of equivalent paths. Where two fragments meet, a constant is per site, and is to be multiplied by both coverages. The adsorbate's atoms vibrate harmonically on a rigid slab, with imaginary modes and those under 50 cm⁻¹ raised to that, which understates the entropy of what is loosely bound.", "°C": [200, 300, 400], "forward": {"rev-vdW-DF2_zero_point_change_to_the_top_eV": -0.17, "rev-vdW-DF2_prefactor_over_the_top_at_300_°C_per_s": "4.3e+12", "log10_rate_constant_per_s": {"rev-vdW-DF2": [7.5, 8.5, 9.2], "r²SCAN+rVV10": [8.9, 9.6, 10.1], "optB88-vdW": [6.4, 7.5, 8.3], "RPBE": [5.1, 6.5, 7.5], "range": [3.8, 3.1, 2.6], "range_without_RPBE": [2.5, 2.1, 1.8]}}, "backward": {"rev-vdW-DF2_zero_point_change_to_the_top_eV": 0.0, "rev-vdW-DF2_prefactor_over_the_top_at_300_°C_per_s": "1.2e+13", "log10_rate_constant_per_s": {"rev-vdW-DF2": [3.4, 5.2, 6.4], "r²SCAN+rVV10": [3.4, 5.1, 6.3], "optB88-vdW": [3.3, 5.1, 6.3], "RPBE": [3.6, 5.3, 6.5], "range": [0.3, 0.2, 0.2], "range_without_RPBE": [0.1, 0.1, 0.1]}}}, "in_rev-vdW-DF2": {"apart": {"CH3N(CH2)CH2CHN(C)CH3*": "C to 1 Al and 2 Co; C to 1 Co (×2); N to 1 Al", "CH3N(C)CHCH2N(CH2)CH2*": "C to 2 Al and 2 Co; C to 1 Co (×3); N to 1 Al", "H*": "H to 2 Co"}, "along_the_path": {"before": {"eV_against_the_top_on_the_structures_mesh": -0.56, "parting_C16–H19_Å": 1.11, "bonded": "C to 2 Al and 2 Co; C to 1 Co (×2); N to 1 Al"}, "top": {"eV_against_the_top_on_the_structures_mesh": 0.0, "parting_C16–H19_Å": 1.52, "bonded": "C to 2 Al and 2 Co; C to 1 Co (×3); N to 1 Al; H to 1 Co"}, "after": {"eV_against_the_top_on_the_structures_mesh": -0.38, "parting_C16–H19_Å": 2.27, "bonded": "C to 2 Al and 2 Co; C to 1 Co (×3); N to 1 Al; H to 1 Al and 1 Co"}}, "at_the_top": {"bonds_to_the_slab_Å": {"C1–Co(s)": [1.77, 1.93], "C1–Al(s)": [2.42, 2.51], "C7–Co(s)": [2.1], "N12–Al(s)": [1.98], "C13–Co(s)": [2.02], "C16–Co(s)": [2.17], "H19–Co(s)": [1.5]}, "own_bonds_Å": {"C1–N2": 1.33, "N2–C3": 1.45, "N2–C7": 1.47, "C7–C9": 1.53, "C9–N12": 1.48, "N12–C13": 1.5, "N12–C16": 1.48}, "bader_charge_e": -1.59, "bader_charges_e": {"C1": -0.18, "N2": -1.14, "C3": 0.34, "C7": 0.14, "C9": 0.3, "N12": -1.15, "C13": -0.02, "C16": 0.14}, "work_function_eV": {"clean": 5.0, "with_it": 3.44}, "d_band_centre_of_the_bonded_atoms_when_clean_eV": -0.72, "largest_move_of_a_slab_atom_Å": 0.25, "wavenumbers_cm-1": "828i 68 113 136 148 170 184 209 251 292 307 336 360 381 441 484 531 547 567 588 628 766 785 809 924 958 987 1014 1024 1046 1085 1094 1141 1180 1191 1232 1244 1275 1317 1374 1400 1408 1424 1430 1434 1518 1993 2857 2864 2893 2907 2914 2938 2966 2976 2978 3028", "structure_Å": "C1 0.00 0.00 1.19; N2 -0.20 -0.52 2.40; C3 0.02 0.13 3.68; H4 0.43 -0.58 4.41; H5 -0.93 0.55 4.07; H6 0.74 0.95 3.53; C7 -1.10 -1.64 2.10; H8 -2.11 -1.39 2.48; C9 -0.68 -2.99 2.69; H10 -0.25 -2.89 3.71; H11 -1.59 -3.61 2.76; N12 0.27 -3.73 1.82; C13 1.65 -3.17 1.73; H14 2.34 -3.73 2.39; H15 1.61 -2.15 2.16; C16 0.30 -5.20 1.98; H17 -0.71 -5.58 2.18; H18 0.91 -5.47 2.87; H19 1.45 -5.89 1.26; Al(s) 1.57 -1.28 -0.13; Al(s) -1.88 1.10 -0.07; Co(s) -0.97 -1.22 0.05; Co(s) 0.61 1.00 -0.14; Al(s) -0.19 -3.54 -0.10; Co(s) 2.37 -3.54 -0.12; Co(s) 0.70 -5.88 -0.04"}}, "run_times": ["a search for a fragment's poses with the learned potential PET-MAD (83 atoms): 457 s on 16 vCPUs (AMD EPYC).", "a search for a step's saddles with the learned potential PET-MAD (83 atoms): 1,010 s on 16 vCPUs (Intel Xeon).", "rev-vdW-DF2 search for a saddle and its ends in our DFT code, with the learned potential PET-MAD choosing the steps (83 atoms): 1,966 s on 16 vCPUs (Intel Xeon).", "rev-vdW-DF2 relaxation of a slab in our DFT code (64 atoms): 17 s on 16 vCPUs (AMD EPYC).", "rev-vdW-DF2 single point on a slab in our DFT code, with a search for lower electronic states, 3 runs (64 to 83 atoms): 11 to 620 s each on 16 vCPUs (AMD EPYC, Intel Xeon).", "r²SCAN+rVV10 single point on a slab in our DFT code, with a search for lower electronic states, 2 runs (64 to 83 atoms): 66 to 85 s each on 16 vCPUs (AMD EPYC).", "optB88-vdW single point on a slab in our DFT code, with a search for lower electronic states, 2 runs (64 to 83 atoms): 23 to 53 s each on 16 vCPUs (AMD EPYC).", "RPBE single point on a slab in our DFT code, with a search for lower electronic states, 2 runs (64 to 83 atoms): 18 to 27 s each on 16 vCPUs (AMD EPYC).", "searches for saddles and their ends with a learned potential, and not DFT (83 atoms): 28 s on one shared H100.", "rev-vdW-DF2 force constants of an adsorbate by finite differences in our DFT code, 4 runs (83 atoms): 252 to 822 s each on 16 vCPUs (AMD EPYC, Intel Xeon)."]}